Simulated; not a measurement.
{"formula": "Sc8Zr", "space_group": "Fmm2", "property": "relaxed structure and formation energy", "method": {"name": "r²SCAN", "program": "dft", "known_error": "On alloys and other crystals with few anions or none in our tests, it missed measured formation enthalpies by 0.05 eV per atom and volumes by 1.5% on average. Its competing phases and elements may have used any of our builds. Put on one zero, their energies agreed within 0.13 meV per atom in nine of ten, but about one magnetic run in fifty ended in another state."}, "notes": ["A learned potential took the relaxation's first steps, and DFT finished it. No distortion of lower symmetry was looked for, except any that an order of spins or orbitals brings, so the crystal may be unstable against one.", "The hull is built from a list of measured and predicted phases of these elements, in the same method. Most of those were relaxed by a learned potential and then loosely by DFT, which in a few left the potential's cell as it was.", "In our tests the cohesive energies of 22 transition metals missed by 0.4 eV per atom on average, and a compound carries its elements' errors in proportion.", "The states at the Fermi level are averaged over about 0.1 eV.", "A label such as Sc1 counts that element's sites, in the structure's order.", "The formation energy is relative to hcp Sc (ferromagnetic in r²SCAN, unlike the real metal; the moments lower that metal by about 40 meV per Sc atom) and ω-Zr (lower in r²SCAN than its usual form).", "r²SCAN can give a metal moments that are too large, or that the real one lacks, and can choose the wrong order."], "structure": {"cell": {"a": 4.766, "b": 14.299, "c": 13.095}, "sites": [["Sc", "4a", 0, 0, 0], ["Sc", "4a", 0, 0, 0.3298], ["Sc", "8c", 0, 0.1632, 0.1623], ["Sc", "8c", 0, 0.1649, 0.8303], ["Sc", "8c", 0, 0.166, 0.5014], ["Zr", "4a", 0, 0, 0.663]], "relaxed_in": "r²SCAN", "before_relaxation": {"source": "a calculated one from the Alexandria database", "space_group": "I4/mmm", "cell": {"a": 9.762, "c": 4.574}, "sites": [["Sc", "8h", 0.3376, 0.3376, 0], ["Sc", "8i", 0.3289, 0, 0], ["Zr", "2a", 0, 0, 0]]}}, "values": {"formation_energy_eV_per_atom": 0.067, "energy_above_hull_meV_per_atom": 69, "cohesive_energy_eV_per_atom": 4.15, "band_gap_eV": 0.0, "states_at_fermi_level_per_eV_per_atom": 0.94, "unenhanced_sommerfeld_coefficient_mJ_per_K2_per_mol_of_atoms": 2.22, "density_g_per_cm3": 3.36, "volume_Å3_per_atom": 24.79, "magnetic_order": "ferromagnetic", "kind_of_order_is_decided_in_this_method": true, "net_moment_μB_per_formula_unit": 2.41, "dimensions_of_bonding": 3, "is_polar": false, "nearest_neighbours_Å": {"Sc–Sc": 3.16, "Sc–Zr": 3.18}, "neighbours": {"Sc1": "10 Sc at 3.16 to 3.36 Å and 2 Zr at 3.20 Å [cuboctahedron]", "Sc2": "10 Sc at 3.20 to 3.35 Å and 2 Zr at 3.23 Å [cuboctahedron]", "Sc3": "10 Sc at 3.16 to 3.44 Å and 2 Zr at 3.33 Å [cuboctahedron]", "Sc4": "1 Zr at 3.22 Å and 11 Sc at 3.24 to 3.41 Å [cuboctahedron]", "Sc5": "1 Zr at 3.18 Å and 11 Sc at 3.18 to 3.38 Å [cuboctahedron]", "Zr": "12 Sc at 3.18 to 3.33 Å [cuboctahedron]"}, "lowest_mixture_of_other_formulas": [{"formula": "Sc", "share_of_atoms": 0.875}, {"formula": "ScZr8", "space_group": "P6/mmm", "share_of_atoms": 0.125, "formation_energy_eV_per_atom": -0.02, "structure_is_by_analogy": true}], "energy_above_that_mixture_meV_per_atom": 69}, "notes_on_the_results": {"notes": ["The crystal's structure is within 0.1 Å of space group Fmmm.", "The crystal's relaxation began in space group I4/mmm with 9 atoms in the primitive cell, and didn't keep that symmetry.", "Another structure of this formula, one from our own calculations in space group Cm, lies 62 meV per atom below the crystal. That structure has a formation energy of 0.005 eV per atom and 24.7 Å³ per atom, and is listed with 18 atoms in its primitive cell. On its own mesh of k-points, that structure's gap is zero in r²SCAN."]}, "run_times": {"relaxation_and_ground_state": ["The learned potential PET-MAD, first guess at the structure, which DFT may not use (9 atoms): 12 s on 4 vCPUs (AMD EPYC).", "r²SCAN single point, 37 runs: from 9 s (9 atoms, 160 k-points, light settings) to 99 s (9 atoms, 160 k-points, spin-polarised, light settings) on 4 vCPUs (AMD EPYC), summing to 33 min.", "r²SCAN single point, 22 runs (9 atoms, spin-polarised): from 23 s to 46 s (both of those: 160 k-points, light settings) on 16 vCPUs (AMD EPYC), summing to 11 min.", "r²SCAN relaxation, 4 runs (9 atoms, 160 k-points, spin-polarised): from 18 s (5 steps) to 49 s (8 steps) on 16 vCPUs (AMD EPYC), summing to 2.4 min.", "r²SCAN single point with band energies (9 atoms, 375 k-points, bands at 186 k-points, spin-polarised): 57 s on 16 vCPUs (AMD EPYC).", "Together these used 6.0 vCPU-hours."]}}